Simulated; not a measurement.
{"formula": "Sm2UN4", "space_group": "Pbam", "property": "Bader charges", "method": {"name": "r²SCAN, with Bader's analysis of the density", "program": "our DFT code", "known_error": "In our tests on ten compounds of lanthanides with 4f in the core, our DFT code's charge on the lanthanide was 0.03 to 0.08 e higher than VASP's, and no other element's differed by more."}, "notes": ["A Bader charge is not an oxidation state: in a salt it's usually smaller, and in an alloy it also counts how the atoms share the space.", "Our own script averages the atoms' charges, and gives any maximum of the density on a bond between two like atoms of a non-metal or metalloid to those atoms.", "The values leave out spin–orbit coupling.", "The remaining notes are on the crystal's structure and ground state.", "Sm is calculated as trivalent, with its 4f electrons held in the core, so their moment and levels are left out. Its PAW file is pslibrary's, regenerated with an added f projector that was set by agreement with VASP.", "Sm's empty 4f level may really lie below the conduction band, and narrow the gap.", "In our tests against measurement, r²SCAN bound U₂N₃ too strongly, by 0.12 to 0.15 eV per atom, though it had UN's formation energy right.", "The gap in r²SCAN is typically 20 to 30% too narrow, by our tests.", "With spin–orbit coupling a gap in r²SCAN is usually too narrow, so it needn't be nearer the real one than the gap without.", "The ground state's values with spin–orbit coupling are our DFT code's without it, plus the changes that VASP finds in r²SCAN, since our DFT code can't add it with our PAW files that hold 4f electrons in the core."], "caution": "The crystal's structure or ground state is in some doubt; see the notes after the results.", "values": {"mean_charges_e": {"Sm": 1.92, "U": 2.51, "N": -1.59}, "mean_basin_volumes_Å3": {"Sm": 16.1, "U": 15.1, "N": 14.3}}, "structure": {"cell": {"a": 5.926, "b": 9.869, "c": 3.576}, "sites": [["Sm", "4g", 0.0656, 0.3226, 0], ["U", "2b", 0, 0, 0.5], ["N", "4g", 0.227, 0.0448, 0], ["N", "4h", 0.1399, 0.8097, 0.5]], "relaxed_in": "r²SCAN", "starting_structure": "a calculated one from the Alexandria database"}, "ground_state": {"method": "r²SCAN", "program": "our DFT code", "energy_above_hull_meV_per_atom": 0, "magnetic_order_without_4f_moments": "none"}, "notes_on_the_results": {"notes": ["The remaining notes are on the crystal's structure and ground state.", "The ground state's band edges weren't searched for again with spin–orbit coupling, so its gap with that may be too wide."]}, "run_times": {"this_property": ["Our DFT code, r²SCAN single point with Bader charges (14 atoms, 180 k-points): 44 s on 4 vCPUs (Intel Xeon)."]}}